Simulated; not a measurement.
{"formula": "Zr6IrP2", "space_group": "P-62m", "property": "Bader charges", "method": {"name": "r²SCAN, with Bader's analysis of the density", "program": "our DFT code", "known_error": "In our tests on over 100 crystals, our DFT code's and VASP's mean charges of an element differed by 0.01 e in the median, and by about 0.3 e at most, in perchlorates, where our DFT code's match a calculation with all the electrons."}, "notes": ["Sites are numbered by element in the order of the structure's list, and are given only where an element's atoms differ by 0.05 e or more.", "A Bader charge is not an oxidation state: in a salt it's usually smaller, and in an alloy it also counts how the atoms share the space.", "Our own script averages the atoms' charges, and gives any maximum of the density on a bond between two like atoms of a non-metal or metalloid to those atoms.", "Electrons between the atoms, as in an electride, count as an atom's unless the density has a maximum there.", "The values leave out spin–orbit coupling."], "values": {"mean_charges_e": {"Zr": 1.1, "Ir": -2.65, "P": -1.99}, "charges_of_unlike_sites_e": {"Zr1": 1.06, "Zr2": 1.15}, "mean_basin_volumes_Å3": {"Zr": 16.4, "Ir": 26.9, "P": 24.0}}, "structure": {"cell": {"a": 7.428, "c": 3.629}, "sites": [["Zr", "3f", 0.4171, 0, 0], ["Zr", "3g", 0.7395, 0, 0.5], ["Ir", "1a", 0, 0, 0], ["P", "2d", "1/3", "2/3", 0.5]], "relaxed_in": "r²SCAN", "starting_structure": "a calculated one from the Open Quantum Materials Database"}, "ground_state": {"method": "r²SCAN", "program": "our DFT code", "energy_above_hull_meV_per_atom": 67, "magnetic_order": "none"}, "repeats": [{"of": "Bader's analysis", "report": ["The program critic2 divided VASP's r²SCAN density of our DFT code's structure among the atoms by Bader's method.", "Bader charges, in e, as each element's mean: Zr +1.09, Ir −2.59 and P −1.96.", "Where an element's atoms differ, their charges by site are: Zr1 +1.05 and Zr2 +1.13."]}], "run_times": {"this_property": ["Our DFT code, r²SCAN single point with Bader charges (9 atoms, 686 k-points): 27 s on 4 vCPUs (AMD EPYC)."]}}